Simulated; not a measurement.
{"formula": "Ti2MnPtSb2", "space_group": "R3m", "property": "relaxed structure and formation energy", "method": {"name": "r²SCAN", "program": "dft", "known_error": "On magnetic metals in our tests, it missed measured formation enthalpies by 0.08 eV per atom and volumes by 2% on average. Its competing phases and elements may have used one too. Put on one zero, their energies agreed within 0.13 meV per atom in nine of ten, but about one magnetic run in fifty ended in another state."}, "notes": ["A learned potential took the relaxation's first steps, and DFT finished it. No distortion of lower symmetry was looked for, except any that an order of spins or orbitals brings, so the crystal may be unstable against one.", "The values with spin–orbit coupling rest on a further run, with no atom moved and the spins started along c. All the others leave it out.", "The hull is built from a list of measured and predicted phases of these elements, in the same method. Most of those were relaxed by a learned potential and then loosely by DFT, which in a few left the potential's cell as it was.", "In our tests the cohesive energies of 22 transition metals missed by 0.4 eV per atom on average, and a compound carries its elements' errors in proportion.", "The states at the Fermi level are averaged over about 0.1 eV.", "A label such as Ti1 counts that element's sites, in the structure's order.", "Our list of phases has no other structure of this formula, so none was compared.", "r²SCAN can give a metal moments that are too large, or that the real one lacks, and can choose the wrong order."], "caution": "Some of these results are doubtful; see the notes after them.", "values": {"formation_energy_eV_per_atom": -0.632, "energy_above_hull_meV_per_atom": 11, "cohesive_energy_eV_per_atom": 4.53, "band_gap_eV": 0.0, "states_at_fermi_level_per_eV_per_atom": 0.31, "unenhanced_sommerfeld_coefficient_mJ_per_K2_per_mol_of_atoms": 0.74, "density_g_per_cm3": 8.48, "volume_Å3_per_atom": 19.24, "magnetic_order": "ferrimagnetic", "kind_of_order_is_decided_in_this_method": false, "net_moment_μB_per_formula_unit": 1.0, "formation_energy_with_spin_orbit_eV_per_atom": -0.625, "band_gap_with_spin_orbit_eV": 0.0, "states_at_fermi_level_with_spin_orbit_per_eV_per_atom": 0.31, "dimensions_of_bonding": 3, "is_polar": true, "nearest_neighbours_Å": {"Ti–Mn": 2.57, "Mn–Sb": 2.58, "Ti–Pt": 2.66}, "neighbours": {"Ti1": "1 Mn at 2.57 Å, 3 Pt at 2.66 Å and 6 Sb (3 at 3.08 and 3 at 3.17 Å)", "Ti2": "3 Mn at 2.64 Å, 1 Pt at 2.77 Å and 6 Sb (3 at 2.99 and 3 at 3.04 Å)", "Mn": "4 Ti (1 at 2.57 and 3 at 2.64 Å) and 4 Sb (1 at 2.58 and 3 at 2.62 Å)", "Pt": "4 Ti (3 at 2.66 and 1 at 2.77 Å) and 4 Sb at 2.71 Å", "Sb1": "1 Mn at 2.58 Å, 3 Pt at 2.71 Å and 6 Ti (3 at 3.04 and 3 at 3.17 Å)", "Sb2": "3 Mn at 2.62 Å, 1 Pt at 2.71 Å and 6 Ti (3 at 2.99 and 3 at 3.08 Å)"}, "lowest_mixture_of_other_formulas": [{"formula": "TiSb", "space_group": "P6_3/mmc", "share_of_atoms": 0.402, "formation_energy_eV_per_atom": -0.567, "structure_is_from": "the Materials Project"}, {"formula": "Ti3Pt4Sb4", "space_group": "I-42m", "share_of_atoms": 0.291, "formation_energy_eV_per_atom": -0.875, "structure_is_from": "OQMD"}, {"formula": "Mn3Pt", "space_group": "I4/mmm", "share_of_atoms": 0.222, "formation_energy_eV_per_atom": -0.479, "structure_is_by_analogy": true}, {"formula": "Ti10PtSb5", "space_group": "I422", "share_of_atoms": 0.085, "formation_energy_eV_per_atom": -0.636, "structure_is_by_analogy": true}], "energy_above_that_mixture_meV_per_atom": 11}, "structure": {"cell": {"a": 4.331, "c": 21.316}, "sites": [["Ti", "3a", 0, 0, 0], ["Ti", "3a", 0, 0, 0.4942], ["Mn", "3a", 0, 0, 0.1206], ["Pt", "3a", 0, 0, 0.624], ["Sb", "3a", 0, 0, 0.2416], ["Sb", "3a", 0, 0, 0.751]], "relaxed_in": "r²SCAN", "before_relaxation": {"source": "a calculated one, made by putting other elements into a structure from the Materials Project or the Crystallography Open Database and relaxing it with the learned potential PET-OMat", "space_group": "R3m", "cell": {"a": 4.325, "c": 20.986}, "sites": [["Ti", "3a", 0, 0, 0], ["Ti", "3a", 0, 0, 0.4877], ["Mn", "3a", 0, 0, 0.1157], ["Pt", "3a", 0, 0, 0.6206], ["Sb", "3a", 0, 0, 0.2369], ["Sb", "3a", 0, 0, 0.7503]]}}, "notes_on_the_results": {"notes": ["The formation energy is relative to ω-Ti (lower in r²SCAN than its usual form), antiferromagnetic δ-Mn (lower in r²SCAN than its usual form), fcc Pt and rhombohedral Sb.", "The magnetic order is undecided, since the lowest states are too close to rank with confidence."]}, "run_times": {"relaxation_and_ground_state": ["r²SCAN single point, 4 runs (spin-polarised): from 25 s (6 atoms, 108 k-points) to 51 s (12 atoms, 196 k-points, light settings) on 4 vCPUs (AMD EPYC), summing to 2.9 min.", "r²SCAN single point, 4 runs (12 atoms, spin-polarised, light settings): from 16 s to 45 s (both of those: 256 k-points) on 16 vCPUs (AMD EPYC), summing to 2.2 min.", "r²SCAN relaxation (6 atoms, 392 k-points, spin-polarised, 6 steps): 15 s on 16 vCPUs (AMD EPYC).", "r²SCAN single point, 6 runs (6 atoms): from 13 s (500 k-points, light settings) to 38 s (864 k-points, spin-polarised) on 4 vCPUs (AMD EPYC), summing to 2.1 min.", "r²SCAN single point, 4 runs (12 atoms, spin-polarised): from 11 s (256 k-points, light settings) to 33 s (250 k-points, light settings) on 16 vCPUs (AMD EPYC), summing to 89 s.", "r²SCAN single point with band energies (6 atoms, 864 k-points, bands at 213 k-points, spin-polarised): 25 s on 16 vCPUs (AMD EPYC).", "r²SCAN single point with band energies, 2 runs (6 atoms, 864 k-points, spin-polarised): 41 s (bands at 11 k-points) and 50 s (bands at 31 k-points) on 4 vCPUs (AMD EPYC).", "r²SCAN single point with density of states (6 atoms, 196 k-points, 1,568-point k-mesh for the density of states, spin-polarised): 16 s on 16 vCPUs (AMD EPYC).", "r²SCAN+SOC single point with density of states (6 atoms, 196 k-points, 1,568-point k-mesh for the density of states): 77 s on 16 vCPUs (AMD EPYC).", "Together these used 2.0 vCPU-hours."]}}